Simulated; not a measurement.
{"formula": "La2Pd3CuSb4", "space_group": "P-4m2", "property": "electric field gradients and quadrupole couplings", "method": {"name": "r²SCAN", "program": "our DFT code", "known_error": "In our tests on 74 crystals, 83 quadrupole couplings of various elements lay typically 10% from the measured ones, and within 25% four times in five, though small ones can be far off."}, "notes": ["The gradients are for atoms at rest. Vzz is the tensor's principal value of largest size. A coupling is the size of eQVzz/h, for the isotope's tabulated quadrupole moment Q (Stone, IAEA, INDC(NDS)-0833, 2021). A site's number counts its element's sites in the structure's order.", "Spin–orbit coupling is left out, which can move the gradients at and beside Sb. In our tests it moved some heavy elements' by next to nothing, and Bi's in Bi₂Se₃ by over half."], "caution": "Some of these results are doubtful; see the notes after them.", "values": {"sites": {"La": {"Vzz_1e21_V_per_m2": 2.66, "asymmetry": 0.63, "isotope": "139La", "quadrupole_coupling_size_MHz": 13.2, "highest_NQR_line_MHz": 2.72}, "Pd1": {"Vzz_1e21_V_per_m2": -1.83, "asymmetry": 0.0, "isotope": "105Pd", "quadrupole_coupling_size_MHz": 29.2, "highest_NQR_line_MHz": 8.76}, "Pd2": {"Vzz_1e21_V_per_m2": -2.01, "asymmetry": 0.27, "isotope": "105Pd", "quadrupole_coupling_size_MHz": 32.0, "highest_NQR_line_MHz": 9.47}, "Cu": {"Vzz_1e21_V_per_m2": -0.83, "asymmetry": 0.0, "Vzz_axis": "along c", "isotope": "63Cu", "quadrupole_coupling_size_MHz": 4.43, "highest_NQR_line_MHz": 2.22}, "Sb1": {"Vzz_1e21_V_per_m2": -21.1, "asymmetry": 0.0, "isotope": "121Sb", "quadrupole_coupling_size_MHz": 277, "highest_NQR_line_MHz": 83.1}, "Sb2": {"Vzz_1e21_V_per_m2": -20.9, "asymmetry": 0.0, "isotope": "121Sb", "quadrupole_coupling_size_MHz": 275, "highest_NQR_line_MHz": 82.4}, "Sb3": {"Vzz_1e21_V_per_m2": -3.11, "asymmetry": 0.27, "isotope": "121Sb", "quadrupole_coupling_size_MHz": 40.9, "highest_NQR_line_MHz": 12.1}}}, "structure": {"cell": {"a": 4.623, "c": 10.642}, "sites": [["La", "2g", 0, 0.5, 0.2386], ["Pd", "1a", 0, 0, 0], ["Pd", "2g", 0, 0.5, 0.628], ["Cu", "1b", 0.5, 0.5, 0], ["Sb", "1c", 0.5, 0.5, 0.5], ["Sb", "1d", 0, 0, 0.5], ["Sb", "2g", 0, 0.5, 0.8738]], "relaxed_in": "r²SCAN", "starting_structure": "a calculated one from the Alexandria database"}, "ground_state": {"method": "r²SCAN", "program": "our DFT code", "energy_above_hull_meV_per_atom": 20, "magnetic_order": "none"}, "notes_on_the_results": {"notes": ["By Löwdin's projections, Cu's d orbitals hold 9.76 electrons, and dxy + dx²−y² − (dxz + dyz)/2 − dz² is +0.01, with z along the axis of Vzz. These counts move charge from anions to cations, so they compare only between sites with like neighbours, and to about 0.03 electron. A positive imbalance makes Vzz more positive, but uneven p orbitals, which aren't counted, often outweigh it.", "The gradient at Pd1 and Pd2 is what is left of large parts that cancel. In our repeats of gradients over 0.3 × 10²¹ V/m² that passed our other checks, our DFT code's and VASP's sizes differed by over a quarter at 3 of 36 sites of Pd and 12 of 55 of Pt.", "At La, Pd1, Pd2, Sb1, Sb2 and Sb3, a coarser mesh of k-points may change the gradient by up to a quarter, or by 0.04 × 10²¹ V/m² where it is small."]}, "run_times": {"this_property": ["Our DFT code, r²SCAN single point with electric field gradients (10 atoms, 1,690 k-points): 30 s on 16 vCPUs (AMD EPYC).", "Our DFT code, r²SCAN single point with electric field gradients (10 atoms, 784 k-points): 76 s on 4 vCPUs (AMD EPYC).", "Our DFT code, r²SCAN single point (10 atoms, 384 k-points): 56 s on 4 vCPUs (AMD EPYC).", "Together these used 17 vCPU-minutes."]}}